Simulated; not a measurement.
{"formula": "Y3NbO7", "space_group": "C222_1", "property": "band gap under pressure", "method": {"name": "r²SCAN, from cells of slightly less and more volume with the shape and atoms relaxed, at 0 K", "program": "dft", "known_error": "In our tests of r²SCAN on nine mostly stiff crystals without moments, the gap's dE/d ln V was on average 1.0 eV from the measured one and its dE/dP 7 meV per GPa, though a soft crystal's error per GPa can be many times that."}, "notes": ["The remaining notes are on the crystal's structure and ground state.", "In a wide-gap oxide of Ti, V, Nb, Ta, Mo or W, the gap in r²SCAN is typically 0 to 15% below the measured edge of absorption, by our tests."], "caution": "Some of these results are doubtful; see the notes after them.", "structure": {"cell": {"a": 7.514, "b": 10.486, "c": 7.428}, "sites": [["Y", "4a", 0.0353, 0, 0], ["Y", "8c", 0.2322, 0.2681, 0.759], ["Nb", "4a", 0.5024, 0, 0], ["O", "4b", 0, 0.1289, 0.25], ["O", "4b", 0, 0.5691, 0.25], ["O", "4b", 0, 0.8604, 0.25], ["O", "8c", 0.1787, 0.372, 0.0447], ["O", "8c", 0.2057, 0.3769, 0.4767]], "relaxed_in": "r²SCAN", "starting_structure": "a calculated one from the Alexandria database"}, "values": {"gap_slope_with_pressure_meV_per_GPa": -2.0, "gap_slope_with_log_volume_eV": 0.28, "least_direct_gap_slope_with_log_volume_eV": null, "hydrostatic_bulk_modulus_GPa": 141}, "ground_state": {"method": "r²SCAN", "program": "dft", "energy_above_hull_meV_per_atom": 7, "band_gap_eV": 3.35, "magnetic_order": "none"}, "notes_on_the_results": {"notes": ["With 2% less and more volume (steps of 0.02 in ln V), and the shape and atoms relaxed, the pressure changes by +2.89 and −2.73 GPa, which is a bulk modulus of 141 GPa. Each 1% of volume changes a by 0.56%, b by 0.27% and c by 0.16%.", "The r²SCAN gap changes by −8 meV when squeezed and by +3 meV when stretched, so dE/d ln V is 0.28 eV and dE/dP is −2.0 meV per GPa. The two sides differ, so that slope is rough.", "The least direct gap changes by +10 meV when squeezed and by −39 meV when stretched. Those make no single slope. The squeezed side alone gives a dE/d ln V of −0.52 eV and the stretched side −1.96, and neither counts as a result.", "A slope of under 1 eV in the volume is within the method's error, so even its sign is unsure."]}, "run_times": {"this_property": ["r²SCAN relaxation in a fixed cell, 8 runs (22 atoms, 128 k-points): from 12 s (1 step) to 51 s (5 steps) on 16 vCPUs (AMD EPYC), summing to 4.2 min.", "r²SCAN single point with band energies, 3 runs (22 atoms, 36 k-points, bands at 37 k-points): 13 to 14 s each on 16 vCPUs (AMD EPYC), summing to 41 s.", "Together these used 77 vCPU-minutes."]}}